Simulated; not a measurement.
{"formula": "Mg2SnS4", "space_group": "Pnma", "property": "point defect", "of": {"defect": "S on Sn's site"}, "method": {"name": "r²SCAN supercell at one k-point, searched from several starting structures in PBEsol, corrected for its size, and set against HSE06's band edges", "program": "VASP 6.6.1, with our DFT code for the band edges and the permittivity, and pydefect 0.10.1 for the correction"}, "notes": ["Charges from +2 to −2 were calculated, in a supercell of 56 atoms whose images lie 9.8 Å apart. There, at one mean-value k-point, away from Γ, VASP relaxed 21 defect structures with PBEsol, and then, with r²SCAN, the best at each charge that the defect held. A relaxation stops, often at its first step in the second functional, once it is predicted to gain under 4 meV more in the first or 8 meV in the second, and that gain is counted. One that runs out of steps may have up to 50 meV left. The size correction (after Kumagai and Oba) uses a static permittivity of 9.5 to 10.8 by axis.", "The remaining notes are on the crystal's structure and ground state.", "The gap in r²SCAN is typically 20 to 30% too narrow, by our tests."], "caution": "Some of these results are doubtful; see the notes after them.", "values": {"host_band_gap_eV": 3.24, "stable_charges": [2, 0, -1, -2], "transition_levels": [{"charges": "+2/0", "above_valence_band_eV": 1.42, "below_conduction_band_eV": 1.83}, {"charges": "0/-1", "above_valence_band_eV": 1.96, "below_conduction_band_eV": 1.28}, {"charges": "-1/-2", "above_valence_band_eV": 2.35, "below_conduction_band_eV": 0.9}], "formation_energy_with_fermi_level_at_valence_band_top_eV": {"+2": -0.6, "+1": 0.95, "0": 2.23, "-1": 4.2, "-2": 6.54}, "formation_energy_with_fermi_level_in_mid_gap_eV": 2.23, "growth_for_these_energies": {"favours_the_defect": "most", "chemical_potentials_from_elements_at_0_K_eV": {"S": 0.0, "Sn": -1.48}, "in_equilibrium_with": ["the phases into which the crystal would decompose, in its place", "elemental S", "solid SnS₂ from the Materials Project"]}, "opposite_growth": {"chemical_potentials_from_elements_at_0_K_eV": {"S": -0.49, "Sn": -0.48}, "in_equilibrium_with": ["the phases into which the crystal would decompose, in its place", "solid SnS₂ from the Materials Project", "solid Sn₂S₃ from the Materials Project"], "adds_to_formation_energy_eV": 1.48}, "unpaired_electrons": {"+2": 0, "0": 0, "-1": 1, "-2": 0}, "capture_of_a_carrier": {"charge_before": 2, "captures": "electron", "zero_phonon_line_eV": 1.69, "relaxation_energy_eV": 1.11, "mean_phonon_energy_meV": null, "huang_rhys_factor": null, "classical_barrier_to_nonradiative_capture_eV": null, "emission_peak_if_radiative_eV": null, "emission_width_at_300_K_eV": null}}, "structure": {"cell": {"a": 13.011, "b": 7.541, "c": 6.242}, "sites": [["Mg", "4a", 0, 0, 0], ["Mg", "4c", 0.2306, 0.25, 0.4987], ["Sn", "4c", 0.41, 0.25, 0.9247], ["S", "4c", 0.0752, 0.25, 0.7511], ["S", "4c", 0.4078, 0.25, 0.3036], ["S", "8d", 0.1683, 0.5041, 0.2428]], "relaxed_in": "r²SCAN", "starting_structure": "a calculated one from the Materials Project"}, "ground_state": {"method": "r²SCAN", "program": "our DFT code", "energy_above_hull_meV_per_atom": 10, "magnetic_order": "none"}, "notes_on_the_results": {"notes": ["Aligned by the mean electrostatic potential, HSE06's valence-band top lies 0.42 eV below r²SCAN's, and its conduction-band bottom 0.14 eV above r²SCAN's, whose gap is 2.69 eV with the supercell's settings. These values leave out spin–orbit coupling, which hardly changes the ground state's gap. Unless it is said below, a deep level stays put while those edges move, so its depth changes by that edge's shift.", "The level (+2/0) takes more than one electron at once (negative U), and there the charge +1 lies 0.13 eV higher.", "At a charge of +2, it has 3 S at 2.05 Å, where Sn had 4 S at 2.37 to 2.41 Å (of which 1 S is now 3.22 Å away), and lies 1.0 Å off the site, and one S atom has moved 2.0 Å towards the defect's site, and two S have formed a bond of 2.04 Å. At a charge of 0, it has 3 S at 2.09 to 2.27 Å, where Sn had 4 S at 2.37 to 2.41 Å (of which 1 S is now 2.75 Å away), and lies 0.3 Å off the site. At a charge of −1, with one unpaired electron and 69% of the atoms' spin on two S, it has 3 S at 2.07 to 2.55 Å, where Sn had 4 S at 2.37 to 2.41 Å (of which 1 S is now 3.59 Å away), and lies 1.2 Å off the site. At a charge of −2, it has 2 S at 2.13 to 2.19 Å, where Sn had 4 S at 2.37 to 2.41 Å (of which 2 S are now 2.69 to 3.48 Å away), and lies 0.9 Å off the site.", "These energies put the crystal 10 meV per atom above its competing phases of other formulas, which is within the functional's error, so it is taken as level with them, which narrows the chemical potentials' range or fixes them.", "At a charge of +2 the defect can capture an electron from the conduction-band bottom, which frees 1.69 eV. The atoms then rearrange, by 13.6 amu^½ Å in mass-weighted distance, and give 1.11 eV to phonons, so the emission peaks at 0.59 eV. Of that relaxation, 0.17 eV is the correction for the cell's size, mostly for the ions' polarisation beyond it. The motion and its forces are only those within the cell. An atom moves by 1.5 Å or more, so that distance is too long if a like site lies nearer. By the forces that set off that motion, the phonons' mean energy is 32 meV, and so the Huang–Rhys factor is 34. That makes the band 0.44 eV wide at half its height in the cold, and 0.60 eV at 300 K. The two states' parabolas cross 0.08 eV up, which is the classical barrier to capture without light. Any error in HSE06's gap passes into these energies. This capture is at the level (+2/+1), 1.55 eV above the valence-band top and 1.69 eV below the conduction-band bottom. That isn't among the levels above, since the state at a charge of +1 misses being stable by 0.13 eV where it comes nearest. In that state, with one unpaired electron and 58% of the atoms' spin on one S, it has 3 S at 2.06 to 2.11 Å, where Sn had 4 S at 2.37 to 2.41 Å (of which 1 S is now 2.72 Å away). One pair of parabolas doesn't describe so long a move, so the phonons' energy, the Huang–Rhys factor and the barrier can't be trusted. By these energies so much of what the capture frees goes to phonons that it would hardly give light, so its peak and width are only for information. The electron is taken from its band's edge, though by this method it first traps itself in this crystal, by 0.33 eV, which would lower the zero-phonon line by as much. In our tests in GaN, this method's emission peaks were 0.15 to 0.9 eV too low.", "With the Fermi level less than 0.30 eV above the valence-band top its energy is below zero, so it would form until it had pushed the Fermi level back.", "Only the nearest neighbours are listed, so longer bonds may be left out. HSE06 often makes so wide a gap too narrow, by a few tenths of an eV or, in the widest, by over 2 eV, so levels may lie further from one edge or both than is given, and one just inside the true gap may be missed. The edges' error also passes into the formation energies of charged states, and of those with a shallow or localised carrier."], "on_the_method": {"known_error": "This sort of defect wasn't checked systematically, but donors' levels deeper than 0.1 eV were 0.4 eV from measured ones on average, and anion vacancies' 0.6 eV; formation energies were 0.5 eV off for Schottky and Frenkel pairs, nearly all in halides, and a like calculation of neutral oxygen vacancies was 0.8 eV off."}}, "run_times": {"this_property": ["Our DFT code, r²SCAN single point (28 atoms, 18 k-points): 11 s on 4 vCPUs (AMD EPYC).", "Our DFT code, HSE06 single point (28 atoms, 18 k-points): 98 s on 32 vCPUs (Intel Xeon).", "Our DFT code, r²SCAN single point with band energies (28 atoms, 32 k-points, bands at 4 k-points): 16 s on 4 vCPUs (AMD EPYC).", "Our DFT code, r²SCAN DFPT Γ-point phonons, permittivity and Born charges with their ground state (28 atoms, 24 k-points, further k-points of its own for the field's response): 2.8 min on 16 vCPUs (AMD EPYC).", "pydefect, finite-size charge corrections, 21 runs: 2 s each on 4 vCPUs (Intel Xeon), summing to 42 s.", "Its runs, timed or not, include those on the perfect crystal, and any on an element, but not those behind its hull of competing phases."]}}